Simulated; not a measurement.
{"formula": "Mg3Zn3Ga8", "space_group": "Immm", "property": "orbital make-up of the electronic states", "method": {"name": "r²SCAN, with Löwdin's projections of the states", "program": "our DFT code", "known_error": "In our tests on 61 crystals, our DFT code and VASP agreed within 0.05 eV on a centre and 1 point on a share nine times in ten, but another choice of orbitals often changes a share by 10 to 60% of itself, and typically moves a centre by 0.1 eV, or by 0.3 for an early metal's d and 0.7 for a metal's p."}, "notes": ["Our DFT code projects the states on free atoms' orbitals, made orthogonal by Löwdin's method, and our own script averages over energy, so counts and shares are approximate.", "A shell's centre is the mean energy of the middle 80% of its filled states, over all its element's atoms, and its marks are the means around their 10% and 90% points. Its count includes its share of the bonds, so a formally empty shell has one too.", "In our tests against measurement (in arXiv:1505.05245 and arXiv:2007.11150), r²SCAN put the d states of Zn and Cd 1.6 to 3.2 eV too high.", "Energies are from the Fermi level, and states are counted down to −17 eV. A shell may have gaps between its marks, so its centre is a mean and needn't be a level. Weight in a distant band can pull a mark far out, and the centre too.", "Densities of states are of both spins, and are converged to about 5%, except beside narrow peaks and in dips. Those at the Fermi level are averaged over about 0.1 eV, so beside a steep edge they take in its tail.", "The rest of the states lies in shells that aren't named, such as most elements' outer s, or in no orbital, as between the atoms. Most metals' empty p shells aren't projected on, so their neighbours' counts and shares take in part of that weight."], "structure": {"cell": {"a": 4.098, "b": 9.907, "c": 12.054}, "sites": [["Mg", "2a", 0, 0, 0], ["Mg", "4i", 0, 0, 0.2982], ["Zn", "2d", 0.5, 0, 0.5], ["Zn", "4h", 0, 0.1736, 0.5], ["Ga", "8l", 0, 0.2926, 0.1448], ["Ga", "8l", 0, 0.3725, 0.3521]], "relaxed_in": "r²SCAN", "starting_structure": "a calculated one from the Alexandria database"}, "values": {"filled_shells": {"Zn 3d": {"electrons_per_atom": 10.0, "centre_eV": -8.04, "lower_mark_eV": -8.4, "upper_mark_eV": -7.6}, "Ga 4s": {"electrons_per_atom": 1.2, "centre_eV": -6.61, "lower_mark_eV": -10.4, "upper_mark_eV": -1.7}, "Ga 4p": {"electrons_per_atom": 2.6, "centre_eV": -3.93, "lower_mark_eV": -8.7, "upper_mark_eV": -0.9}}, "states_at_the_fermi_level_per_eV_per_atom": 0.31, "mean_states_per_eV_per_atom_in_ranges_from_the_fermi_level": {"−1.5 to 0 eV": 0.27, "−0.3 to 0 eV": 0.29, "0 to 0.3 eV": 0.3, "0 to 1.5 eV": 0.33}, "shares_at_the_fermi_level_percent": {"Ga 4p": 53, "Ga 4s": 20, "Zn 3d": 1, "the rest": 26}, "states_at_the_fermi_level_per_eV_per_atom_of_its_element": {"Zn 3d": 0.013, "Ga 4s": 0.11, "Ga 4p": 0.29}}, "ground_state": {"method": "r²SCAN", "program": "our DFT code", "energy_above_hull_meV_per_atom": 50, "magnetic_order": "none"}, "notes_on_the_results": {"notes": ["Within 1.5 eV of the Fermi level the density of states, per eV and atom and averaged over about 0.1 eV, is highest (0.38) at +1.30 eV. Within 1.5 eV of the Fermi level it is lowest (0.23) at −0.80 eV."]}, "run_times": {"this_property": ["Our DFT code, r²SCAN single point with density of states (14 atoms, 9×9×9 k-mesh, 17×17×17 k-mesh for the density of states): 2.5 min on 16 vCPUs (AMD EPYC)."]}}